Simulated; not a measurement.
{"defect": "O in place of S", "passivant": "H", "place": "2.1 Å into the monolayer MoS₂ from interface 1, monolayer MoS₂ under amorphous HfO₂", "stack": "amorphous HfO₂ on monolayer MoS₂", "model": "The clean cell has 198 atoms and is 12.7 × 11.0 Å in the plane. It repeats 6 Å of monolayer MoS₂ and 13 Å of amorphous HfO₂, with no vacuum. The periodic stack alternates unstrained monolayer MoS₂ with amorphous HfO₂, whose outermost O atoms are 11 Å apart, across van der Waals gaps. One S atom has a weak bond of 2.9 Å to an exposed Hf. The oxide's faces have 2.9 hydroxyl groups per nm². The oxide was melted and quenched alone, between flat walls, on the learned potential NEP89, and then annealed on the learned potential PET-MAD, while a restraint kept the film from polarising along the normal. This one was chosen from 8 that r²SCAN+rVV10 relaxed, by their energies, gaps, built-in fields and odd coordinations. r²SCAN+rVV10 aged it by keeping whichever of 252 local disturbances lowered it without ordering the glass further, and relaxed its atoms and its period. It is one model of many possible local structures.", "method": "Plane-wave PAW DFT in our DFT code, with waves that fade out about a cutoff of 510 eV and end at 561, the one k-point (¼, ¼, ¼) and 0.01 eV of Gaussian smearing. The meta-GGA r²SCAN and the screened hybrid HSE06 each relaxed all the atoms, at a fixed lattice. In this stack r²SCAN has rVV10 and HSE06 has D3(BJ), and the others have no dispersion. In the model that corrects for periodic images, the sheet has its bulk crystal's permittivities over one layer's spacing, and a further 0.6 Å of vacuum, with smoothed edges, parts it from the insulator on each side. That width was fitted to the far atoms' potentials in 58 charged states of such stacks with glasses, and in five with h-BN. The learned potential PET-MAD, which knows no charge, relaxed 42 starts of the bare defect and 80 with the passivant, and proposed their forms. Rough neutral single points, and then the relaxed states' orbitals, suggested which charges could be stable with the Fermi level between about -0.2 and 2.4 eV on HSE06's scale below. No charge past ±4 was tried, nor past ±2 in a cell that differs from the clean one only by an O atom or an added H. r²SCAN relaxed the likeliest forms, and any that were built by rule, with the charge +2, +1, 0, −1 or −2 when bare and +1, 0 or −1 with the passivant. In each charge that the bare defect or the passivated one held, it also relaxed any new form among the lowest two that another learned potential found from those forms and 32 or more distortions. For the bare and the passivated defect that search had two rounds, whose starts and forms are counted together, repeats included. The second had more and other distortions, and handed up to twice as many forms to r²SCAN. Where the sheet had slid so far as to carry the defect to another site, a further start had it put back. HSE06 relaxed the lowest of them, and further starts. Each charge's lowest state was then solved again with a free spin and a search for lower electronic states. A charge counts only if it stays at the defect, and its periodic images are removed by this study's own solution of Komsa and Pasquarello's model for layered dielectrics. The single points are only of the charges that HSE06 holds. So small a cell can't show a shallow level. A layer's band edges are calculated apart, in the same functional on a k-mesh, and lined up by the potential at its inner atoms. They are the bulk material's, and lack a thin layer's confinement, though a monolayer's are those of the lone sheet. A crystal's have r²SCAN's shift from spin–orbit coupling, which nothing else has, and a glass's lie in the tails of its bands. No energy has vibrations or temperature.", "known_errors": "Against 10 measured activation energies of H₂'s reaction with dangling bonds and of the H's loss, with zero-point terms, HSE06 was 0.35 eV off on average (16% of their size). That missed our marks, but beat predicting no change between like cases. The others' mean misses were: HISS 0.36 eV (17%), r²SCAN 0.39 eV (18%). At the Si and Ge of a channel, its barriers counted from H₂ in the gas were on average 0.33 eV too low (21%), and its energies to free an H atom 0.48 eV too high (18%). Some of the measured barriers count from H₂ dissolved in the oxide, which could move that first error by 0.1 eV (6%) either way. Those are all in Si, SiGe, SiC or SiO₂, and no other material's, passivant's or step's energy was checked. r²SCAN's anharmonic X–H stretches were on average 2.6% from 12 measured ones, some of them on free surfaces. That failed our check, as it did no better between like cases than predicting no change. Against 10 measured levels of dangling bonds at Si and SiC under SiO₂, HSE06 was 0.58 eV off on average (28% of the gap). That failed our check, as it did no better between like cases than predicting no change. On Si its +1/0 levels were on average 0.31 eV too low (28%), and its 0/−1 levels 0.13 eV too high (12%). On SiC those of a C adatom over a second-layer C, which may not be the measured centre, were 2.01 eV too high (62%). Against 46 measured levels of main-group defects in bulk crystals, placed in the middle of such stacks' channels, HSE06 gave a value for 43, and was 0.13 eV off on average (7% of the gap). That missed our marks, but beat predicting no change between like cases. Against 24 measured levels of transition metals placed likewise, HSE06 was 0.18 eV off on average (13% of the gap). That passed our check. Against 9 measured levels in insulators, which are less surely assigned, HSE06 gave a value for 7, and was 0.54 eV off on average (8% of the insulator's calculated gap), mostly too low. That missed our marks, but beat predicting no change between like cases. Against 36 measured valence offsets at insulators, HSE06 was 0.73 eV off on average (36% of their size), mostly too low. That missed our marks, but beat predicting no change between like cases. HSE06's isotropic hyperfine couplings were a median of 22% from 9 measured ones. That missed our marks, but beat predicting no change between like cases. A 4×4 k-mesh moved r²SCAN's formation energies of seven defects by up to 0.03 eV (about 1%) in a stack on Si that is 12 Å wide, and a Si vacancy's by 0.18 eV (about 5%) in one of 11 Å. The search for forms had one round unless the method says two, and it can miss a lower one, above all in a glass. After one round, a harder search put some charge over 0.1 eV lower in r²SCAN in 18 of 70 random defects, by 0.55 eV on average (19% of those formation energies) and up to 1.3. After two, a third round did so in 8 of 50 others, by 0.47 eV on average (23% of those formation energies) and up to 1.0. A state with fewer than two unpaired electrons had our DFT code's light search for lower electronic states, and its standard one lowered none of 180 such states. In 139 defects, VASP's r²SCAN levels on the same structures differed by 0.02 eV on average (0.8% of the first layer's HSE06 gap). In 73 cases drawn at random, a wider search from another seed found a passivated form over 0.1 eV lower in r²SCAN for 21, by up to 3.44 eV (74% of its binding energy). In 69 cases, VASP's r²SCAN binding energy on the same structures differed by 0.03 eV on average (0.5%).", "notes": ["The lone interstitial: In HSE06's charge +1 it brings the new bond O160–H199.", "Bare: None of the other charges that were tried gave HSE06 a deep level in that range. This cell can't show a shallow level.", "With the passivant: In r²SCAN charge +1 lies 0.30 eV lower, by its relaxation alone, once the defect has moved to a site nearby, which isn't counted here.", "With the passivant: Other charges were tried only in r²SCAN, which gave none that HSE06 took up. This cell can't show a shallow level.", "With the passivant: In charge +1 it lies 1.0 Å into the monolayer MoS₂ from interface 1, monolayer MoS₂ under amorphous HfO₂."], "conventions": "Edges, levels and orbitals count from each functional's own valence edge of monolayer MoS₂, where that layer comes nearest to the bare defect, though a lone interstitial inside that layer counts from the edge at its own place. A built-in field makes that edge vary with depth, which moves any energy that changes the charge. A binding energy is what it takes to remove the passivant, and a reaction energy is negative where passivation gives energy off. An energy at an edge or at mid-gap has the Fermi level there in monolayer MoS₂, and each defect in its lowest held charge. Atoms keep their numbers in the clean stack, added ones follow those, and z runs across the layers. Each near atom is at its periodic image nearest the defect, so a bond may cross the cell's edge. An IAO charge is an atom's charge in our DFT code's intrinsic atomic orbitals.", "band_edges_eV": {"HSE06": {"monolayer MoS₂": {"valence": 0.0, "conduction": 2.12}, "amorphous HfO₂": {"valence": -0.82, "conduction": 4.74}}, "HISS": {"monolayer MoS₂": {"valence": 0.0, "conduction": 2.14}, "amorphous HfO₂": {"valence": -1.25, "conduction": 5.1}}, "TASK": {"monolayer MoS₂": {"valence": 0.0, "conduction": 1.76}, "amorphous HfO₂": {"valence": -0.36, "conduction": 4.96}}, "r²SCAN": {"monolayer MoS₂": {"valence": 0.0, "conduction": 1.73}, "amorphous HfO₂": {"valence": -0.41, "conduction": 4.0}}}, "binding_energy_eV": {"against a free H atom": {"at the valence edge": {"HSE06": 5.01, "HISS": 5.13, "r²SCAN": 4.56}, "at mid-gap": {"HSE06": 3.95, "HISS": 4.06, "r²SCAN": 3.69}, "at the conduction edge": {"HSE06": 2.89, "HISS": 2.99, "r²SCAN": 2.83}}, "against interstitial H, as found at one place 0.2 Å into the amorphous HfO₂": {"at the valence edge, where HSE06 gives that the charge +1": {"HSE06": 0.09, "r²SCAN": 0.09}, "at mid-gap, where HSE06 gives that the charge +1": {"HSE06": 0.09, "r²SCAN": 0.09}, "at the conduction edge, where HSE06 gives that the charge +1": {"HSE06": 0.09, "r²SCAN": 0.09}}}, "reaction_energy_at_mid-gap_eV": {"exchanging atoms with H₂ molecules": {"HSE06": -1.68, "HISS": -1.8, "r²SCAN": -1.36}}, "effect on the gap of monolayer MoS₂": {"bare, it is neutral across the gap; with the passivant, it has the charge +1 across the gap, as a fixed charge or an ionised donor": ["HSE06", "HISS", "r²SCAN"]}, "lowest_held_charges_as_the_Fermi_level_rises_through_that_gap": {"bare": {"HSE06": ["0"], "HISS": ["0"], "TASK": ["0"], "r²SCAN": ["0"]}, "passivated": {"HSE06": ["+1"], "HISS": ["+1"], "r²SCAN": ["+1"]}}, "charge_transition_levels_eV": {"bare": "No deep level was found.", "passivated": "No deep level was found."}, "agreement_of_the_functionals": {"spread_of_the_binding_energy_at_mid-gap": "0.37 eV, or 9% of HSE06's binding energy", "all_give_the_reaction_with_the_elements_one_sign": true, "all_give_one_effect_on_the_gap": true}, "bare_at_mid-gap_in_HSE06": [{"charge": "0", "net_spin_moment_mu_B": 0, "atoms": [{"atom": "O199", "bonds_angstrom": {"Mo17": 2.046, "Mo6": 2.051, "Mo20": 2.051}, "bond_angles_degrees": [95.5, 95.7, 95.7], "iao_charge": -0.67}], "new_bonds_angstrom": {"Mo6–O199": 2.05, "Mo17–O199": 2.05, "Mo20–O199": 2.05}, "largest_move_of_a_host_atom_angstrom": {"within 5 Å": 0.16, "beyond": 0.07}, "included_correction_for_periodic_images_eV": 0.0}], "passivated_in_HSE06": [{"charge": "+1", "net_spin_moment_mu_B": 0, "atoms": [{"atom": "O199", "bonds_angstrom": {"Mo17": 2.048, "Mo6": 2.052, "Mo20": 2.055}, "bond_angles_degrees": [95.3, 95.4, 95.6], "iao_charge": -0.69}, {"atom": "H200", "bonds_angstrom": {"O160": 0.964}, "iao_charge": 0.36}], "new_bonds_angstrom": {"Mo6–O199": 2.05, "Mo17–O199": 2.05, "Mo20–O199": 2.05, "O160–H200": 0.96}, "largest_move_of_a_host_atom_angstrom": {"within 5 Å": 0.35, "beyond": 0.28}, "included_correction_for_periodic_images_eV": 0.05, "near_atoms_angstrom": {"O199": [0.99, -0.25, -1.11], "H200": [-0.99, 0.25, 1.11], "O160": [-0.74, 0.37, 2.04], "S2": [-2.11, -0.27, -0.63], "Mo6": [-0.52, -1.13, -2.19], "S10": [-0.54, 2.46, -0.61], "Mo20": [1.0, 1.51, -2.18], "S27": [-0.56, -2.95, -0.62], "Hf69": [-0.14, -1.24, 3.24], "Mo17": [2.51, -1.12, -2.16], "S21": [2.54, 2.46, -0.61], "S39": [2.55, -2.95, -0.59], "S8": [1.0, -0.25, -3.81], "S18": [4.09, -0.25, -0.58], "Hf75": [-2.29, 1.19, 3.34], "O139": [-1.68, 3.02, 2.49], "O128": [-3.85, 0.83, 2.22], "O95": [-0.32, 1.43, 4.4], "O166": [-2.14, -0.62, 4.13]}}], "hydrogen's_vibrations_in_r²SCAN": {"charge": "+1", "stretches_with_only_that_bond's_atoms_moving_per_cm": [{"bond": "O160–H200", "length_angstrom": 0.969, "with_H": {"harmonic": 3626, "anharmonic_fundamental": 3390}, "with_D": {"harmonic": 2640, "anharmonic_fundamental": 2515}}], "harmonic_modes_of_its_H_with_all_other_atoms_held_per_cm": [354, 724, 3527], "their_zero_point_energy_eV": {"H": 0.286, "D": 0.202}}, "higher_forms_with_the_passivant": {"charge +1": {"HSE06": [{"eV_higher": 0.16, "net_spin_moment_mu_B": 0, "new_bonds_angstrom": {"Mo6–O199": 2.06, "Mo17–O199": 2.05, "Mo20–O199": 2.06, "O124–H200": 0.96}, "broken_bonds_angstrom": {"Hf69–O124": 3.25}}], "r²SCAN": [{"eV_higher": 0.17, "net_spin_moment_mu_B": 0, "new_bonds_angstrom": {"Mo6–O199": 2.07, "Mo17–O199": 2.06, "Mo20–O199": 2.06, "O124–H200": 0.97}, "broken_bonds_angstrom": {"Hf69–O124": 3.2}}, {"eV_higher": 0.22, "net_spin_moment_mu_B": 0, "new_bonds_angstrom": {"Mo6–O199": 2.07, "Mo17–O199": 2.06, "Mo20–O199": 2.06, "O124–H200": 0.97}}, {"eV_higher": 0.56, "net_spin_moment_mu_B": 0, "new_bonds_angstrom": {"Mo6–O199": 2.07, "Mo17–O199": 2.07, "Mo20–O199": 2.07, "Hf75–O99": 2.39, "Hf75–O132": 2.21, "Hf77–O160": 2.4, "Hf92–O145": 2.56, "O160–H200": 0.97}, "broken_bonds_angstrom": {"Hf75–O95": 3.18, "Hf75–O160": 3.26, "Hf92–O174": 3.11}}]}}, "charges_tried_and_not_held_with_the_passivant": {"r²SCAN": {"0": "an electron lay in the stack's own empty states, wholly or in part"}}, "run_times": ["r²SCAN relaxation in our DFT code, 33 runs (198 to 199 atoms): 98 to 726 s each on 16 vCPUs (AMD EPYC, Intel Xeon).", "search of the defect's forms with the learned potential PET-MAD, 6 runs (198 to 199 atoms): 69 to 517 s each on 16 vCPUs (AMD EPYC).", "r²SCAN single point with a search for lower states in our DFT code, 5 runs (198 to 199 atoms): 271 to 567 s each on 16 vCPUs (AMD EPYC).", "r²SCAN rough single points on the proposed forms in our DFT code, 13 runs (198 to 199 atoms): 85 to 225 s each on 16 vCPUs (AMD EPYC, AMD EPYC 9755, Intel Xeon 6975P-C).", "relaxations with a learned potential, and not DFT, 11 runs (198 to 199 atoms): 4 to 11 s each on one shared H100.", "r²SCAN relaxation in our DFT code, 25 runs (198 to 199 atoms): 14 to 69 s each on one H100.", "HSE06 relaxation in our DFT code, 2 runs (198 atoms): 648 to 815 s each on 16 vCPUs (AMD EPYC).", "HSE06 single point with a search for lower states in our DFT code, 3 runs (198 to 199 atoms): 53 to 62 s each on one H200.", "HSE06 relaxation in our DFT code, 5 runs (198 to 199 atoms): 17 to 53 s each on one H200.", "HISS single point with a search for lower states in our DFT code (198 atoms): 95 s on one H200.", "HISS single point with a search for lower states in our DFT code, 2 runs (198 to 199 atoms): 92 to 94 s each on one H100.", "TASK single point with a search for lower states in our DFT code, 2 runs (198 atoms): 451 to 750 s each on 16 vCPUs (AMD EPYC).", "r²SCAN single point with a search for lower states in our DFT code (199 atoms): 37 s on one H100.", "HSE06 relaxation in our DFT code, 3 runs (199 atoms): 23 to 38 s each on one H100.", "HSE06 single point with a search for lower states in our DFT code, 2 runs (199 atoms): 57 to 60 s each on one H100.", "r²SCAN displacements of hydrogen in our DFT code (199 atoms): 620 s on 16 vCPUs (AMD EPYC)."]}